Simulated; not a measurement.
{"formula": "MoCrB2", "space_group": "I-4m2", "property": "magnetic ground state among collinear orders", "method": {"name": "r²SCAN", "program": "dft", "known_error": "On metals of V to Ni other than oxides and halides in our tests, it told rightly whether a magnet has a net moment or is an antiferromagnet in 82 of 96, made strong magnets' net moments 14% too large on average, and gave moments to 13 of 22 that have no magnetic order. Its competing phases and elements may have used any of our builds. Put on one zero, their energies agreed within 0.13 meV per atom in nine of ten, but about one magnetic run in fifty ended in another state."}, "notes": ["The moments are spins alone, and a site's is that within a sphere whose radius is about 0.4 of its atom's shortest bond.", "r²SCAN puts the magnetic metals Cr, Fe and Co too low in energy beside many of their compounds, so one that has been made can seem unstable, most of all where that element is among its competing phases.", "Plain r²SCAN's moments in the antiferromagnetic metals that we tested were about right where the measured ones are large, but 1 to 2 μB too high where those are about 2 μB or less. Plain r²SCAN also gives moments, small or large, to many metals that have no magnetic order."], "caution": "Some of these results are doubtful; see the notes after them.", "values": {"magnetic_order": "antiferromagnetic", "kind_of_order_is_decided_in_this_method": true, "net_moment_μB_per_formula_unit": 0.0, "site_moments_μB": {"Cr": [1.35, -1.35]}, "list_of_orders": [{"order": "the ground state's order (spins opposed in half of the Cr–Cr pairs at 2.71 Å, all at 3.02 Å and all at 6.49 Å)", "energy_meV_per_magnetic_atom": -77}, {"order": "spins opposed in half of the Cr–Cr pairs at 2.71 Å, all at 3.02 Å and none at 6.49 Å", "energy_meV_per_magnetic_atom": -60}, {"order": "spins opposed in half of the Cr–Cr pairs at 2.71 Å, half at 3.02 Å and half at 6.49 Å (0.9 μB on Cr)", "energy_meV_per_magnetic_atom": -32}, {"order": "spins opposed in none of the Cr–Cr pairs at 2.71 Å, none at 3.02 Å and all at 6.49 Å (0.4 μB on Cr)", "energy_meV_per_magnetic_atom": -4.1}, {"order": "no moments", "energy_meV_per_magnetic_atom": 0}]}, "structure": {"cell": {"a": 3.046, "c": 16.294}, "sites": [["Mo", "4e", 0, 0, 0.1955], ["Cr", "4f", 0, 0.5, 0.0516], ["B", "4e", 0, 0, 0.3515], ["B", "4f", 0, 0.5, 0.5861]], "relaxed_in": "r²SCAN", "starting_structure": "a calculated one from the Open Quantum Materials Database"}, "ground_state": {"method": "r²SCAN", "program": "dft", "energy_above_hull_meV_per_atom": 16}, "notes_on_the_results": {"notes": ["By their coarse meshes of k-points, the list's energies can be several meV off.", "Spins are opposed in half of the Cr–Cr pairs at 2.73 Å and in all at 3.05 Å.", "This is the lowest state found from 15 collinear starts. The list's distances and energies, per Cr, are from rougher runs with fewer k-points, on the structure relaxed from parallel spins. With the two compared states relaxed and with the full k-points, this state lies 89 meV per Cr below parallel spins. The list leaves out further states, from −3.5 up."]}}